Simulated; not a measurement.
{"formula": "Ba2NiSbN", "space_group": "P4/mmm", "property": "band gap", "method": {"name": "HSE06, without phonons or spin–orbit coupling, but for the values that name the coupling", "program": "dft", "known_error": "In our tests HSE06 closed several narrow gaps, of up to 0.3 eV, and an optical one of 0.75 eV. A zero can also be false where the real crystal has a lower symmetry."}, "notes": ["The calculation keeps the crystal's symmetry, so it could miss a gap that needs orbitals or charges to order, or atoms to pair."], "structure": {"cell": {"a": 6.026, "c": 3.523}, "sites": [["Ba", "2e", 0, 0.5, 0.5], ["Ni", "1a", 0, 0, 0], ["Sb", "1c", 0.5, 0.5, 0], ["N", "1b", 0, 0, 0.5]], "relaxed_in": "r²SCAN+rVV10", "starting_structure": "a calculated one from the Alexandria database"}, "values": {"band_gap_eV": 0.0, "band_gap_with_spin_orbit_eV": 0.0}, "ground_state": {"method": "r²SCAN+rVV10", "program": "dft", "energy_above_hull_meV_per_atom": 89, "band_gap_eV": 0.0, "band_gap_with_spin_orbit_eV": 0.0, "magnetic_order": "none"}, "notes_on_the_results": {"notes": ["When HSE06 is made self-consistent with spin–orbit coupling, there is still no gap."]}, "run_times": {"this_property": ["HSE06 single point with band energies (5 atoms, 128 k-points, bands at 2 k-points): 13 s on 16 vCPUs (AMD EPYC).", "HSE06 single point (5 atoms, 128 k-points): 19 s on 16 vCPUs (Intel Xeon).", "r²SCAN+SOC single point with band energies (5 atoms, 192 k-points, with a search for the band edges over many further k-points): 14 s on 16 vCPUs (AMD EPYC).", "HSE06+SOC single point with band energies (5 atoms, 128 k-points, bands at 1 k-point): 48 s on 16 vCPUs (AMD EPYC).", "r²SCAN single point, 2 runs (5 atoms): 7 s (72 k-points) and 8 s (648 k-points) on 4 vCPUs (Intel Xeon).", "r²SCAN single point with band energies (5 atoms, 350 k-points, bands at 165 k-points): 9 s on 4 vCPUs (Intel Xeon).", "Together these used 27 vCPU-minutes."]}}